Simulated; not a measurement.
{"title": "Selective deposition: the packing of a layer of ethanedithiol [1,2-ethanedithiol] on amorphous SiO₂ with 4.1 OH per nm²", "series": [{"series": "Selective deposition: a layer of ethanedithiol [1,2-ethanedithiol] on each surface", "what_changes": "the surface"}, {"series": "Selective deposition: a layer of each inhibitor on amorphous SiO₂ with 4.1 OH per nm²", "what_changes": "the inhibitor"}], "layer": "a layer of C₂H₅S₂ and H from ethanedithiol, held by S–Si bonds, in which each molecule has opened one of the face's own bonds", "equation": "ethanedithiol → C₂H₅S₂* + H*", "notation": "A star marks what is bound to the surface. The bonds to the face that are named or listed are only those of each molecule's largest fragment.", "method": {"slab": "The slab was cut from a glass that the learned potential PET-MAD-S 1.6 quenched from the melt, and that r²SCAN+rVV10 relaxed to zero stress. Its lower part is held, and the cut bonds there are capped with H or OH. That potential chose which silanols to condense, and annealed the top, and r²SCAN+rVV10 then chose among several forms. For this record DFT relaxed all but the 34 held atoms of the slab's 101 (Si₂₉H₁₂O₆₀), in a periodic cell of 12.05 by 12.04 Å at 91° (1.45 nm²) that is 30 Å high.", "dft": "Plane-wave PAW DFT, with a cutoff of 540 eV (around which the plane waves fade out), the Γ point alone, Gaussian smearing of 0.01 eV and a dipole correction. Each gas is one molecule in a box, at the same cutoff. Structures were converged on r²SCAN+rVV10's own forces, nearly always to 0.04 eV/Å, and to 0.1 unless a doubt says otherwise, by our optimiser, in which a learned potential only chooses the next point. Each energy is then a single point with a search for lower electronic states, magnetic ones included. The values in HSE06-D3(BJ), optB88-vdW, rev-vdW-DF2 and ωB97M-V are such single points on r²SCAN+rVV10's structures, and not those methods' own minima or saddles.", "form": "Its form is the product of a first reaction on the clean face: scission of its S–H bond. Each molecule adds across a bond of the face's, which opens. The first takes the best of those, which may be a strained one.", "search": "Molecules were added one at a time, from 477 starts in all, which the potential PET-MAD (PET-MAD-S 1.6, learned from r²SCAN without spin), with D3(BJ) added, relaxed and ranked. In that search each took the lowest site that was left, and the earlier ones kept theirs, though DFT may have preferred other sites at each coverage. The best were also annealed from 450 K with a second learned potential. At each listed coverage DFT took a few steps from the best few of each search, and relaxed the lowest. A lower packing may exist."}, "known_errors": ["This method's transition states missed our check against measurements: r²SCAN+rVV10 put 18 of 19, mostly of small molecules on silicon and metals, lower against the gas than experiments do, and was off by 0.38 eV on average (76% of their mean size, or 3.7 decades in a rate at 250 °C), and rev-vdW-DF2 by 0.30 eV (59%). A second check judged r²SCAN+rVV10's mean errors by pass marks that we fixed beforehand. Its measurements are mostly of small molecules, and its desorptions mostly of weakly bound ones, near 200 K. The 55 free-energy barriers to desorption from metals were 22% off, mostly too high, which passes, but is no better than guessing one value for all (rev-vdW-DF2 was 30% off, mostly too low, and misses). Without Au and Ag r²SCAN+rVV10's error is 32%, which would miss. The 31 on bare oxides and graphite were 18% off, which passes (rev-vdW-DF2 was 29% off, and misses). The 20 prefactors of desorption were 1.5 decades off, mostly too high, which only just passes, but is no better than guessing one value for all. The 16 free-energy barriers to a first reaction on metals were 26% off, mostly too low, which misses (rev-vdW-DF2 was 26% off, mostly too low, and misses). The 14 free-energy barriers to a layer's decomposition on metals were 51% off, mostly too high, which misses, and is no better than guessing one value for all (rev-vdW-DF2 was 50% off, and misses). The worst was four times too high, in a perfect layer that left its fragments no free site, and 3 more layers gave no value. The 10 chances that a precursor reacts at a collision were 4.2 decades off, too high in 8, which misses, and is no better than guessing one value for all (rev-vdW-DF2 was 4.0 decades off, too high in 8, and misses). About half of those references are our estimates from the dose that saturates a face, whereas the calculation is for its best site. The 12 chances that H₂ or CH₄ reacts at a collision with a metal were 1.6 decades off, too high in 12, which passes (rev-vdW-DF2 was 1.0 decades off, too high in 10, and passes). The 43 full layers' densities were 27% off, which misses. On metals the outcome was right for 42 of 43 molecules that react on heating, and 18 of 27 that leave whole, which misses. Another 5 of its slowest cases hadn't ended. No rate was checked for a precursor of Mo, Ru or Hf, on a native oxide, or for any precursor on a layer.", "Of 30 random early layers that were searched again, twice as hard and from another seed, 28 (nine on conductors) were compared in r²SCAN+rVV10, as the other two had since been given another form. The full layer's count changed in 10 (36%), by one molecule in seven and by two in three, so its density is rough. At the same coverage the mean energy of adding moved by 0.05 eV on average (4% of its mean size), either way. The first molecule's moved by over 0.1 eV in five, and by 0.69 eV (32%) at most.", "This is one patch of 1.5 nm² of one glass, whose sites differ from each other and from other patches'. It has strained small rings, and hollows about 5 Å deep.", "Every molecule takes one form, that of the first on the clean face, and counts only if it lies about as close to the face as that. Later reactions, such as further bonds to the face or cross-links, are left out, as are the barriers to adding each molecule. The cell holds a whole number of molecules, so the density comes in steps of 0.69 per nm². A real layer has disorder and gaps that so small a cell can't show.", "Energies are electronic ones, extrapolated to no smearing, with no zero-point, thermal or entropy terms and no spin–orbit coupling. They hold for this slab and coverage, and the slab's size wasn't varied for this case.", "These are calculated steps on ideal slabs, and no forecast of whether or where a film grows, even where the methods agree. A rule that we built on such steps called 22 of 50 published cases of selective deposition rightly (44%), where always saying “no selectivity” gets 25.", "The SiO₂ slab isn't in its lowest form. The values here count from the slab as it was prepared, unless they say otherwise."], "doubts": ["Some of these results are doubtful; see the notes after them."], "coverages": {"about": "An energy of adding is the equation's, for each molecule that was added since the row before, and is negative where that is favourable. Heights are those of each molecule's top atom above the clean face's four highest heavy atoms. The hidden share and the widest opening (a circle's diameter) are of the molecules' van der Waals spheres, seen from straight above. The spacing is the mean distance to the nearest molecule's foot. Charges are Bader's, for each molecule's largest fragment. All but the energies are r²SCAN+rVV10's.", "in_order": [{"molecules": 0, "per_nm2": 0.0, "protons_on_the_face": {"O–H": 6}, "dipole_e_Å": -0.49, "levels_from_the_vacuum_eV": {"highest_filled": -8.16, "lowest_empty": -1.93}}, {"molecules": 1, "per_nm2": 0.7, "energy_of_adding_eV": {"r²SCAN+rVV10": -1.3, "rev-vdW-DF2": -1.18, "optB88-vdW": -1.33, "HSE06-D3(BJ)": -1.42, "ωB97M-V": -1.28}, "bonds_to_the_face": {"S–Si": {"for_each_molecule": 1.0, "mean_Å": 2.11}}, "heights_Å": [3.0], "spacing_Å": 12.0, "hidden_share": 0.24, "widest_opening_Å": 7.5, "charge_e": -0.66, "protons_on_the_face": {"O–H": 7}, "dipole_e_Å": -0.4, "levels_from_the_vacuum_eV": {"highest_filled": -6.41, "lowest_empty": -1.74}}, {"molecules": 2, "per_nm2": 1.4, "bonds_to_the_face": {"S–Si": {"for_each_molecule": 1.0, "mean_Å": 2.11}}, "heights_Å": [3.8, 4.3], "spacing_Å": 5.2, "hidden_share": 0.42, "widest_opening_Å": 5.5, "charge_e": -0.69, "protons_on_the_face": {"O–H": 8}, "dipole_e_Å": -0.74, "levels_from_the_vacuum_eV": {"highest_filled": -6.19, "lowest_empty": -2.18}}, {"molecules": 3, "per_nm2": 2.1, "bonds_to_the_face": {"S–Si": {"for_each_molecule": 1.0, "mean_Å": 2.13}}, "heights_Å": [2.0, 2.8, 3.7], "spacing_Å": 5.1, "hidden_share": 0.64, "widest_opening_Å": 4.1, "charge_e": -0.68, "protons_on_the_face": {"O–H": 8}, "dipole_e_Å": -0.36, "levels_from_the_vacuum_eV": {"highest_filled": -6.09, "lowest_empty": -1.77}}, {"molecules": 4, "per_nm2": 2.8, "bonds_to_the_face": {"S–Si": {"for_each_molecule": 1.0, "mean_Å": 2.13}}, "heights_Å": [2.1, 2.8, 2.9, 4.0], "spacing_Å": 4.5, "hidden_share": 0.73, "widest_opening_Å": 3.6, "charge_e": -0.68, "protons_on_the_face": {"O–H": 9}, "dipole_e_Å": -0.33, "levels_from_the_vacuum_eV": {"highest_filled": -5.93, "lowest_empty": -1.61}}, {"molecules": 5, "per_nm2": 3.4, "is": "the full layer", "bonds_to_the_face": {"S–Si": {"for_each_molecule": 1.0, "mean_Å": 2.12}}, "heights_Å": [2.5, 2.8, 3.1, 4.1, 5.1], "spacing_Å": 4.1, "hidden_share": 0.87, "widest_opening_Å": 2.1, "charge_e": -0.68, "protons_on_the_face": {"O–H": 10}, "dipole_e_Å": -0.77, "levels_from_the_vacuum_eV": {"highest_filled": -5.95, "lowest_empty": -2.16}}, {"molecules": 6, "per_nm2": 4.1, "is": "one more than the full layer", "bonds_to_the_face": {"S–Si": {"for_each_molecule": 1.0, "mean_Å": 2.13}}, "heights_Å": [2.4, 3.5, 4.0, 4.3, 4.4, 5.1], "spacing_Å": 4.1, "hidden_share": 0.9, "widest_opening_Å": 1.9, "charge_e": -0.69, "protons_on_the_face": {"O–H": 11}, "dipole_e_Å": -0.61, "levels_from_the_vacuum_eV": {"highest_filled": -6.01, "lowest_empty": -1.99}}]}, "full_layer": {"criterion": "By our own criterion the layer is full once further molecules would each gain over 1.3 eV less than the first, on average. That includes 0.8 eV, as its first molecule lies deeper than in the separate calculation on the clean face. The rest is the least limit that we use.", "molecules": 5, "per_nm2": 3.4, "count_by_each_method_among_the_listed_coverages": {"r²SCAN+rVV10": 5, "rev-vdW-DF2": 5, "optB88-vdW": 5, "HSE06-D3(BJ)": 5, "ωB97M-V": 5}}, "values": [{"quantity": "the energy of adding the first molecule", "eV": {"r²SCAN+rVV10": -1.3, "rev-vdW-DF2": -1.18, "optB88-vdW": -1.33, "HSE06-D3(BJ)": -1.42, "ωB97M-V": -1.28}, "agreement": "The slab's 5 methods with dispersion agree on the sign, and span 0.24 eV, or 18% of r²SCAN+rVV10's value."}, {"quantity": "the mean energy of adding a molecule, up to the full layer", "eV": {"r²SCAN+rVV10": -0.43, "rev-vdW-DF2": -0.43, "optB88-vdW": -0.59, "HSE06-D3(BJ)": -0.56, "ωB97M-V": -0.4}, "agreement": "The slab's 5 methods with dispersion agree on the sign, and span 0.19 eV, or 44% of r²SCAN+rVV10's value."}], "structure": {"about": "The full layer as r²SCAN+rVV10 relaxed it, in Å, without the hydrogens on carbon. The vacuum lies along +z.", "cell_in_the_plane": [[12.05, 0.0], [-0.18, 12.04]], "molecules": ["S 3.50 11.16 18.91; C 2.10 11.18 17.75; C 1.29 9.90 17.82; S -0.08 9.91 16.57; H 4.17 10.15 18.31; H 3.61 6.32 13.41", "S 4.92 3.23 18.62; C 4.16 2.64 17.08; C 4.60 3.52 15.93; S 3.92 2.95 14.30; H 4.23 4.39 18.64; H 1.09 7.89 12.08", "S 10.64 0.15 18.87; C 9.81 1.75 18.65; C 8.32 1.73 18.96; S 7.30 0.65 17.88; H 9.76 -0.55 18.12; H 5.89 3.39 13.31", "S 11.83 6.44 20.73; C 12.15 4.77 20.08; C 13.52 4.57 19.46; S 13.80 5.52 17.92; H 11.47 6.98 19.55; H 13.95 6.94 14.93", "S 5.05 7.83 16.40; C 6.52 6.76 16.27; C 7.17 6.54 17.62; S 8.46 5.22 17.59; H 5.73 8.99 16.49; H 7.63 5.11 13.16"], "atoms_of_the_face_that_they_are_bonded_to": "O 1.40 7.14 11.57; O 8.12 5.96 13.07; Si 2.47 4.48 14.01; O 6.83 3.52 13.07; Si 10.09 6.16 16.59; Si 7.86 1.27 15.94; Si 0.96 8.95 14.99; Si 12.64 4.38 16.56; O 1.10 7.39 15.29; O 3.12 5.97 14.17"}, "notes_on_the_results": {"doubts": ["By r²SCAN+rVV10 this form wouldn't be taken up in 100 s at 100 Pa and then stay for a second, between 100 and 300 °C, so the layer may not form.", "Its first molecule's energy is -1.30 eV in r²SCAN+rVV10, where the separate calculation of its reactions on the clean face gave -0.52, at another site or in another pose or cell."]}, "run_times": ["search for a layer's packing with the learned potential PET-MAD and D3(BJ), 6 runs (111 to 161 atoms): 373 to 589 s each on 32 vCPUs (AMD EPYC).", "r²SCAN+rVV10 relaxation, with the learned potential PET-MAD choosing the steps, 3 runs (101 to 141 atoms): 21 to 192 s each on 16 vCPUs (AMD EPYC).", "r²SCAN+rVV10 single point, with a search for lower electronic states, 9 runs (101 to 161 atoms): 42 to 80 s each on 16 vCPUs (AMD EPYC, Intel Xeon).", "anneals by molecular dynamics, and relaxations with a learned potential, and not DFT, 6 runs (111 to 161 atoms): 123 to 139 s each on one shared H100.", "r²SCAN+rVV10 start of a relaxation, with the learned potential PET-MAD choosing the steps, 30 runs (111 to 161 atoms): 30 to 163 s each on 16 vCPUs (AMD EPYC, Intel Xeon).", "r²SCAN+rVV10 relaxation of a molecule in the DFT code, with the learned potential PET-MAD choosing the steps (10 atoms): 42 s on 8 vCPUs (Intel Xeon).", "r²SCAN+rVV10 single point of a molecule in the DFT code, with a search for lower electronic states (10 atoms): 23 s on 8 vCPUs (AMD EPYC).", "search for a layer's weakest molecule with the learned potential PET-MAD and D3(BJ) (151 atoms): 95 s on 16 vCPUs (AMD EPYC).", "rev-vdW-DF2 single point, with a search for lower electronic states, 7 runs (101 to 161 atoms): 34 to 59 s each on 16 vCPUs (AMD EPYC).", "optB88-vdW single point, with a search for lower electronic states, 7 runs (101 to 161 atoms): 34 to 64 s each on 16 vCPUs (AMD EPYC, Intel Xeon).", "HSE06-D3(BJ) single point, with a search for lower electronic states, 7 runs (101 to 161 atoms): 13 to 19 s each on one H200.", "ωB97M-V single point, with a search for lower electronic states, 7 runs (101 to 161 atoms): 25 to 42 s each on one H200.", "rev-vdW-DF2 single point of a molecule in the DFT code, with a search for lower electronic states (10 atoms): 18 s on 8 vCPUs (AMD EPYC).", "optB88-vdW single point of a molecule in the DFT code, with a search for lower electronic states (10 atoms): 16 s on 8 vCPUs (AMD EPYC).", "HSE06-D3(BJ) single point of a molecule in the DFT code, with a search for lower electronic states (10 atoms): 22 s on 8 vCPUs (AMD EPYC).", "ωB97M-V single point of a molecule in the DFT code, with a search for lower electronic states (10 atoms): 54 s on 8 vCPUs (AMD EPYC)."]}